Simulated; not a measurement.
{"what": "Modifying a surface, as before an etch: added H, on bare amorphous InGaZnO₄", "coverage": "8 H atoms in the cell, which is 6.9 per nm²", "series": "The coverage changes, through 4, 6, 8, 14 and 18 in the cell.", "method": "Plane-wave PAW DFT in our DFT code, with a smooth cutoff centred on 570 eV, a Γ-centred 2×2 mesh, a dipole correction, and Gaussian smearing of 0.02 eV, extrapolated to zero. Slabs and gases were relaxed in r²SCAN+rVV10. RPBE, rev-vdW-DF2 and HSE06 are single points on the r²SCAN+rVV10 structures and lattice, and of those only rev-vdW-DF2 has dispersion. The cell keeps the untreated lattice, so a modified layer can be strained. Energies have no zero-point, thermal or spin–orbit terms, and none is a barrier. Each slab's energy had a search for lower electronic states, spin-polarised ones included (a lighter one in HSE06). Each gas is the lowest of a few shapes, in each functional's own lowest spin, which needn't be the measured ground state.", "starting_surface": "Ga₁₂In₁₂Zn₁₂H₆O₅₁, over 116.4 Å². The slab was cut from a glass that the learned potential PET-MAD-S 1.6 quenched from the melt, and that r²SCAN+rVV10 relaxed to zero stress. Its lower part is held, and carries three split water molecules. That potential placed the water, and annealed the slab, and r²SCAN+rVV10 then chose among several forms. This is one patch of 1.2 nm² of one glass, whose sites differ from each other and from other patches'.", "search": "Basin hopping with short anneals, on the learned potentials PET-MAD-XS and PET-MAD-S (1.6), which have no spin, tried 5,657 structures, with the added atoms on the surface, in its bonds and beneath it. From the lowest, 400 more were tried on another learned potential. The lowest structures at a neighbouring coverage (after a further search) were also tried here, first on a learned potential. The surface's own atoms could move, but none was added or lost. A structure didn't count if a molecule had come off (but for a hydride that hydrogen bonds hold), if two like added atoms had bonded, if one lay among the held atoms, or if it stood over 6 Å above the starting top. DFT calculated 20 of them and relaxed 9, with PET-MAD-S choosing the optimiser's steps. The lowest in this cell needn't be the real surface's form, nor one that it can reach.", "known_errors": "This surface's values haven't been checked against measurements. On elemental metals, r²SCAN+rVV10 overbound 14 measured adatoms by a mean 12% of their bonds (0.41 eV), and RPBE erred by 5%. Against nine measured enthalpies of reactions among main-group gases, the bare electronic energies were off by a mean 2% (0.16 eV) in r²SCAN+rVV10, 8% in RPBE, 5% in rev-vdW-DF2 and 2% in HSE06. Against four of tungsten's fluorides, which also lack spin–orbit coupling, r²SCAN+rVV10 overbound by a mean 7% (0.9 eV). Removal energies haven't been checked against measurements, and aren't etch rates. They can jump by several eV between coverages, with how well the hole heals. Of about 1,600 whose remaining atoms another calculation also reached, a fifth were over 10% lower with the rest in its lowest known form. RPBE's removal energies can be far below the others'. In one test each on Si, TiN and HfO₂, relaxing the slabs in RPBE at its own volume raised them by 1, 5 and 19% (up to 0.65 eV), which closed under a fifth of that difference. A second search, twice as hard and from another seed, ended over 0.05 eV a cell above or below the first in 3 of 78 plain overlayers, and in 33 of 76 rebuilt layers. Those 33 differed by a median 3% of the mean reaction energy (0.04 eV), and four by over 10%. On the same structures and one k-point, VASP differed from our DFT code by a mean 0.7% in both 173 reaction energies (0.01 eV) and 100 removal energies (0.03 eV). Lower structures can still have been missed. A rebuilt layer's shift of levels depends on the structure that its search ended in, which all the methods share. In 76 such layers a second search moved it by a mean 22% (0.24 eV) in r²SCAN+rVV10, and by up to 2 eV, with a change of sign. It moved 78 plain overlayers' shifts by a mean 4%, and seven of those by 0.05 to 0.5 eV.", "lowest_structure_in_r²SCAN+rVV10": "Back bonds broken in the cell: 8. Added atoms that lie beneath a neighbour, other than H on N, O or a halogen: 0. Atoms other than H, N, O, S and halogens that lie over 1.2 Å from the starting places that they best match: 1 In (up to 1.3 Å) and 1 Zn (up to 1.9 Å). New bonds among the surface's own atoms: 2 In–O, 2 Zn–O and 1 Zn–Zn.", "reaction_energies_eV (negative is downhill)": [{"reaction": "1/2 H₂(g) → H(surface)", "mean_from_the_starting_surface": {"r²SCAN+rVV10": -0.52, "RPBE": -0.41, "rev-vdW-DF2": -0.51, "HSE06": -0.52}, "methods_on_its_sign": "they agree", "mean_from_6_to_8_in_the_cell": {"r²SCAN+rVV10": -0.23, "RPBE": -0.41, "rev-vdW-DF2": -0.28, "HSE06": -0.35}}, {"reaction": "H(g) → H(surface)", "mean_from_the_starting_surface": {"r²SCAN+rVV10": -2.86, "RPBE": -2.7, "rev-vdW-DF2": -2.94, "HSE06": -2.79}, "methods_on_its_sign": "they agree"}], "taking_off_an_atom": {"about": "The energy to take one atom of the surface into the gas, alone or with ligands from within 5 Å. PET-MAD-S ranked up to 12 unlike atoms that have enough within that reach, mostly with only their own and the nearest others, and DFT relaxed what the easiest of those left behind. That had no further search, so each value is an upper bound on its reaction's energy in this cell. A lone atom was taken from a modified site. Bonds and moves are net changes, since a like atom can drop into the hole. Only these products were tried.", "from_this_surface": [{"leaves_as": "H₂O(g)", "its_unpaired_electrons_in_r²SCAN+rVV10": 0, "energy_eV": {"r²SCAN+rVV10": 0.96, "RPBE": 0.48, "rev-vdW-DF2": 0.84, "HSE06": 0.77}, "methods_on_the_sign": "they agree", "bonds_cut": {"In–O": 2, "O–H": 1}, "net_bonds_gained_by_the_rest": {"In–O": 2}, "its_ligands": "It had 1 of its 2 ligands, and took 1 from other atoms.", "atoms_tried": 12, "largest_move_of_the_rest_Å": 1.59}]}, "the_modified_layer": {"about": "All in r²SCAN+rVV10, as means over each group. For the surface's own atoms, two numbers are the values before and after the modification. Bonds are judged by distance. A back bond joins two of the starting surface's atoms, other than H and terminal groups, and counts as broken once it's 25% longer or another atom has gone into it. ICOHP (more negative for a stronger covalent bond, and not a bond energy) and the bond order ICOBI come from our DFT code's own, still provisional projection, and compare only between bonds of the same elements. Bader's charges are left out where their basins are in doubt. Löwdin's depend on the projection, and show only trends.", "added_atoms": [{"atoms": "5 H, bonded to 1 O", "height_over_those_Å": 0.41, "Bader_charge_e": 0.61, "Löwdin_charge_e": 0.39, "H–O": {"length_Å": 0.983, "ICOHP_eV": -9.29, "ICOBI": 0.74}}, {"atoms": "2 H, bonded to 1 Ga", "height_over_those_Å": 1.2, "Bader_charge_e": -0.35, "Löwdin_charge_e": -0.11, "H–Ga": {"length_Å": 1.535, "ICOHP_eV": -6.06, "ICOBI": 0.84}}, {"atoms": "1 H, bonded to 2 Zn", "height_over_those_Å": 0.99, "Bader_charge_e": -0.41, "Löwdin_charge_e": -0.48, "H–Zn": {"length_Å": 1.678, "ICOHP_eV": -1.86, "ICOBI": 0.28}}], "lowest_and_highest_added_atom_over_the_starting_top_Å": [-2.64, 0.5], "mean_distance_to_the_nearest_like_added_atom_Å": {"H": 3.13}, "the_surface's_atoms": [{"atoms": "2 Ga, bonded to 1 H of the added atoms", "rise_Å": 0.36, "Bader_charge_e": [1.93, 1.67], "change_of_Löwdin_charge_e": -0.24, "back_bonds_an_atom": {"before": 4.0, "kept": 3.0, "broken": 1.0}, "kept_back_bonds": {"to": "O", "length_Å": [1.88, 1.883], "ICOHP_eV": [-5.53, -5.55], "ICOBI": [0.579, 0.612]}}, {"atoms": "5 O, bonded to 1 H of the added atoms", "rise_Å": -0.29, "Bader_charge_e": [-1.25, -1.27], "change_of_Löwdin_charge_e": 0.08, "back_bonds_an_atom": {"before": 2.6, "kept": 1.4, "broken": 1.2, "new": {"In": 0.4}}, "kept_back_bonds": {"to": "Ga, In, Zn", "length_Å": [1.906, 1.939], "ICOHP_eV": [-4.4, -4.05], "ICOBI": [0.523, 0.458]}}, {"atoms": "2 Zn, bonded to 1 H of the added atoms", "rise_Å": 0.54, "Bader_charge_e": [1.28, 1.2], "change_of_Löwdin_charge_e": -0.04, "back_bonds_an_atom": {"before": 3.0, "kept": 2.0, "broken": 1.0, "new": {"O": 1.0, "Zn": 1.0}}, "kept_back_bonds": {"to": "O", "length_Å": [1.912, 1.962], "ICOHP_eV": [-2.02, -1.75], "ICOBI": [0.275, 0.221]}}], "broken_back_bonds_in_the_cell": 8}, "levels_eV": {"about": "The edges are the highest filled and lowest empty levels on the mesh, from the vacuum over the top face. The whole slab's are often states of its untreated back, so the upper half's take only levels with a third or more of their weight above about the starting slab's middle, and can jump by 1 eV or more as a level crosses that share. They are a thin slab's, which may be surface states, and aren't the bulk's ionisation energy or electron affinity.", "edges": {"r²SCAN+rVV10": {"before": {"whole_slab": [-7.22, -5.3], "upper_half": [-7.22, -5.3]}, "after": {"whole_slab": [-6.01, -4.67], "upper_half": [-6.01, -4.67]}}, "HSE06": {"before": {"whole_slab": [-8.01, -4.99], "upper_half": [-8.01, -4.99]}, "after": {"whole_slab": [-6.28, -4.36], "upper_half": [-6.28, -3.48]}}}, "rise_of_the_vacuum_level_over_the_held_atoms'_potential": {"r²SCAN+rVV10": -0.5, "RPBE": -0.47, "rev-vdW-DF2": -0.56, "HSE06": -0.52}}, "other_structures": {"others_that_r²SCAN+rVV10_relaxed_to_within_0.01_to_0.2_eV_a_cell": 0}, "structure": {"about": "Relaxed in r²SCAN+rVV10, in Cartesian Å, and without its 47 deepest atoms.", "cell": [[10.829, 0.0, 0.0], [0.318, 10.751, 0.0], [0.0, 0.0, 31.0]], "added": ["H 7.16 6.26 13.85", "H 9.82 10.24 13.15", "H 5.42 0.11 13.04", "H 9.75 3.05 12.59", "H 3.68 9.53 12.42", "H 3.83 3.49 12.22", "H 1.08 3.91 11.06", "H 0.83 7.34 10.72"], "others": ["O 10.07 7.01 13.15", "In 1.48 2.20 13.04", "Ga 8.22 6.65 12.83", "O 5.57 10.01 12.62", "O 0.36 3.98 12.58", "O 8.90 2.57 12.38", "Zn 9.95 8.79 12.34", "Ga 10.69 5.63 12.10", "Zn 9.23 0.67 11.98", "O 3.02 9.11 11.83", "O 8.11 8.20 11.83", "O 8.81 5.35 11.58", "Ga 6.89 9.51 11.49", "O 0.25 1.07 11.28", "Ga 8.10 3.72 11.16", "Zn 1.65 10.21 11.02", "O 7.61 0.20 10.93", "O 6.40 3.12 10.90", "Ga 4.51 3.36 10.84", "O 1.04 6.38 10.83", "O 10.97 8.94 10.69", "Zn 4.03 8.69 10.25", "O 5.97 8.59 10.14", "O 1.35 3.73 10.13", "O 4.33 1.74 9.88", "In 6.50 1.39 9.60", "O 4.21 4.68 9.58", "In 10.74 2.14 9.51", "O 8.94 3.35 9.49", "O 2.79 10.27 9.35", "In 2.28 5.49 9.28", "O 7.17 5.72 9.20", "Ga 7.07 7.56 9.09", "Ga 10.25 9.29 9.06", "O 3.29 7.42 8.93", "Ga 2.94 1.23 8.76", "O 9.93 0.31 8.53", "Ga 8.68 4.95 8.47", "O 8.74 8.29 8.44", "Zn 5.66 4.57 8.32", "O 10.39 5.49 8.18", "O 1.45 2.12 8.11", "O 6.55 0.09 8.00", "Zn 2.42 8.98 7.97", "O 6.47 2.80 7.96", "O 0.56 8.52 7.80"]}, "run_times": ["r²SCAN+rVV10 relaxation of the starting surface in our DFT code, with other functionals' single points (93 atoms): 1,005 s on 16 vCPUs (Intel Xeon).", "r²SCAN+rVV10 relaxations of a gas in our DFT code, with other functionals' single points, 3 runs (1 to 3 atoms): 29 to 800 s each on 8 vCPUs (AMD EPYC).", "relaxations with the treatment undone, on the learned potential PET-MAD-S (1.6): 60 s on 16 vCPUs (AMD EPYC).", "HSE06 single points in our DFT code, from r²SCAN+rVV10's states (93 atoms): 36 s on one H200.", "basin hopping on the learned potentials PET-MAD-XS and PET-MAD-S (1.6), 4 runs (101 atoms): 1,036 to 2,490 s each on 16 vCPUs (AMD EPYC, Intel Xeon).", "random changes to structures, with no calculation, 2 runs: 6 s each on 4 vCPUs (Intel Xeon).", "relaxations with a learned potential, and not DFT, 3 runs (101 atoms): 4 to 44 s each on one shared H100.", "r²SCAN+rVV10 relaxations of a coverage's candidates in our DFT code, with other functionals' single points (101 atoms): 1,841 s on 16 vCPUs (AMD EPYC).", "r²SCAN+rVV10 relaxations of the surfaces that products leave behind, in our DFT code, with other functionals' single points (98 atoms): 1,275 s on 16 vCPUs (Intel Xeon).", "HSE06 single points in our DFT code, from r²SCAN+rVV10's states (101 atoms): 2,376 s on 32 vCPUs (AMD EPYC 9755)."]}